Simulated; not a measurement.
{"formula": "SnP2O7", "space_group": "P-1", "property": "lattice thermal conductivity", "of": {"temperature_K": 300}, "method": {"name": "the phonons' Boltzmann equation with three-phonon, four-phonon and isotope scattering, and wave-like tunnelling between branches, on forces from r²SCAN", "program": "The DFT code, phono3py 4.13 and FourPhonon 1.3, with our own scripts for the force constants", "known_error": "In our test of r²SCAN near 300 K on 44 crystals that are bonded in three dimensions, it lay typically 13% above single crystals' measured values and 50% above polycrystals', and one in ten was off by a factor of 2."}, "notes": ["The crystal is taken as perfectly ordered, and any mixing of its elements on one kind of site, as in a solid solution, would usually lower the conductivity, and greatly if their masses differ widely.", "The conductivity is a mean over directions, for the perfect lattice as it is at 0 K, whether or not that survives to this temperature.", "The force constants were fitted to the forces in 142 randomly displaced supercells, with Born charges found by perturbation theory with r²SCAN.", "The strongest bonds set the cubic forces' share, which says little of a loosely held atom.", "The carriers' medians are weighted by the heat that each mode carries, and that of the free path needn't be the product of the other two. These medians follow whichever modes still carry the heat, so more scattering can raise them.", "Branches are counted from the lowest at each wavevector.", "The phonons' mesh has 315 wavevectors, and a listed mode's share of the heat is that of all its equivalent wavevectors together. The modes nearest Γ also stand for the longer waves that the mesh misses, so their shares, and those of the lowest frequencies, depend on the mesh. The four-phonon rates are sampled at random, so the lifetime and share of a mode that is scattered mostly that way can be far off.", "Tunnelling between branches is in the conductivity, and is left out of the shares of the heat and of the medians.", "An element's sites are numbered in the order in which the structure lists them.", "Wavevectors q are in the reciprocal axes of the conventional cell.", "The values leave out spin–orbit coupling.", "The remaining notes are on the crystal's structure and ground state.", "The gap in r²SCAN is typically 20 to 30% too narrow, by our tests."], "values": {"conductivity_W_per_m_K": 3.7, "conductivity_by_axis_W_per_m_K": {"a": 4.2, "b": 3.7, "c": 3.2}, "principal_conductivities_W_per_m_K": [3.0, 3.8, 4.5], "isotopically_pure_conductivity_W_per_m_K": 3.8, "conductivity_in_100_nm_grains_W_per_m_K": 3.0, "conductivity_by_axis_within_one_100_nm_grain_W_per_m_K": {"a": 3.2, "b": 3.0, "c": 2.6}, "frequency_below_which_heat_is_carried_in_100_nm_grains_cm-1": {"50%": 79, "90%": 259}, "percent_of_heat_by_the_lowest_three_branches_in_100_nm_grains": 56, "lattice_thermal_diffusivity_mm2_per_s": 2.0, "isochoric_heat_capacity_MJ_per_m3_K": 1.92, "heat_carriers": {"median_free_path_nm": 15, "median_speed_km_per_s": 3.1, "median_lifetime_ps": 4.8, "percent_of_heat_capacity_that_carries_half_the_heat": 1.5}, "frequency_below_which_heat_is_carried_cm-1": {"50%": 65, "90%": 226}, "percent_of_heat_by_frequency_cm-1": {"0 to 50": 34, "50 to 100": 36, "100 to 150": 13, "150 to 200": 5, "200 to 250": 3, "250 to 300": 2, "300 to 350": 1, "350 to 400": 1, "over 400": 4}, "percent_of_heat_by_branch": {"1": 18, "2": 29, "3": 18, "4": 6, "5": 4, "6": 3, "7 to 60": 23}, "modes_that_carry_the_most_heat": [{"branch": 3, "at": "q = (0, 1/7, 0)", "equivalent_wavevectors": 2, "frequency_cm-1": 36, "speed_km_per_s": 5.5, "lifetime_ps": 20, "percent_of_heat": 3.0}, {"branch": 2, "at": "q = (1/9, 0, 0)", "equivalent_wavevectors": 2, "frequency_cm-1": 30, "speed_km_per_s": 4.1, "lifetime_ps": 35, "percent_of_heat": 2.9}, {"branch": 1, "at": "q = (1/9, 0, 0)", "equivalent_wavevectors": 2, "frequency_cm-1": 21, "speed_km_per_s": 3.3, "lifetime_ps": 44, "percent_of_heat": 2.3}, {"branch": 2, "at": "q = (0, 1/7, 0)", "equivalent_wavevectors": 2, "frequency_cm-1": 29, "speed_km_per_s": 4.1, "lifetime_ps": 27, "percent_of_heat": 2.3}, {"branch": 2, "at": "q = (0, 0, 1/5)", "equivalent_wavevectors": 2, "frequency_cm-1": 28, "speed_km_per_s": 3.3, "lifetime_ps": 33, "percent_of_heat": 1.9}, {"branch": 3, "at": "q = (0, 1/7, 1/5)", "equivalent_wavevectors": 2, "frequency_cm-1": 45, "speed_km_per_s": 5.8, "lifetime_ps": 8.1, "percent_of_heat": 1.5}, {"branch": 2, "at": "q = (1/9, 0, 1/5)", "equivalent_wavevectors": 2, "frequency_cm-1": 41, "speed_km_per_s": 3.7, "lifetime_ps": 24, "percent_of_heat": 1.5}, {"branch": 2, "at": "q = (1/9, −1/7, 0)", "equivalent_wavevectors": 2, "frequency_cm-1": 33, "speed_km_per_s": 3.1, "lifetime_ps": 37, "percent_of_heat": 1.5}], "heat_capacity_weighted_anharmonic_linewidth_percent_of_frequency": 2.4, "cubic_forces_at_classical_thermal_displacements_percent_of_harmonic": 13, "four_phonon_percent_of_heat_carrying_phonons_scattering": 31, "tunnelling_percent_of_conductivity": 9}, "structure": {"cell": {"a": 5.116, "b": 6.764, "c": 8.415, "alpha": 68.66, "beta": 88.81, "gamma": 88.8}, "sites": [["Sn", "2i", 0.2419, 0.2104, 0.2312], ["P", "2i", 0.2474, 0.1161, 0.6636], ["P", "2i", 0.2768, 0.4512, 0.8127], ["O", "2i", 0.0356, 0.9407, 0.2842], ["O", "2i", 0.0958, 0.6414, 0.7396], ["O", "2i", 0.1765, 0.2867, 0.9781], ["O", "2i", 0.2857, 0.344, 0.6733], ["O", "2i", 0.3099, 0.1494, 0.4804], ["O", "2i", 0.4372, 0.9623, 0.7866], ["O", "2i", 0.4439, 0.4843, 0.1746]], "relaxed_in": "r²SCAN", "starting_structure": "a calculated one from the Materials Project"}, "ground_state": {"method": "r²SCAN", "program": "dft", "energy_above_hull_meV_per_atom": 0, "magnetic_order": "none"}, "notes_on_the_results": {"notes": ["The direction of the lowest principal value lies 27° from c.", "The conductivity would be 56% higher without four-phonon scattering, and unchanged in the relaxation-time approximation.", "Our own correction for the longest sound waves, which phono3py's mesh samples poorly, gives 12% of the conductivity.", "The grains' walls are taken to scatter every phonon. The conductivity in grains includes 0.36 W/(m K) of tunnelling, which was calculated again with the walls' scattering added to the modes' widths. The values by axis within one grain include tunnelling.", "Tunnelling isn't calculated again for the mean values without four-phonon scattering and with one isotope of each element, but is held at 0.36 W/(m K).", "By the fitted force constants, the lowest optical mode at Γ is 76 cm⁻¹, with 50% of its kinetic energy on O (17% on O1), 39% on Sn and 11% on P; and the lowest mode of the waves that double the cell, at q = (1/2, 1/2, 0), is 38 cm⁻¹, with 54% of its kinetic energy on O (17% on O4), 36% on Sn and 10% on P. Under 40 cm⁻¹ the fit can be off by tens of cm⁻¹, and can hide a weak instability. A mode can be low because its atoms are heavy, so these shares needn't show which atom is held most loosely.", "A separate calculation of its harmonic spectrum, by frozen waves, found no imaginary mode at its own wavevectors."]}, "run_times": {"this_property": ["Drawing of randomly displaced supercells: 4 s on 4 vCPUs (AMD EPYC).", "r²SCAN single point, 114 runs: from 6 s (100 atoms, 4 k-points) to 21 s (100 atoms, 6 k-points) on 16 vCPUs (AMD EPYC), summing to 20 min.", "r²SCAN single point, 32 runs: from 13 s (60 atoms, 3 k-points) to 19 s (60 atoms, 4 k-points) on 4 vCPUs (AMD EPYC), summing to 9.0 min.", "r²SCAN DFPT permittivity and Born charges with their ground state (20 atoms, 45 k-points, further k-points of its own for the field's response): 14 s on 16 vCPUs (AMD EPYC).", "phono3py and FourPhonon, phonon Boltzmann transport with three-phonon scattering and randomly sampled four-phonon processes, after a fit of force constants to given forces (20 atoms, 315 three-phonon q-points): 12 min on 16 vCPUs (AMD EPYC).", "Together these used 9.2 vCPU-hours."]}}